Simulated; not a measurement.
{"formula": "Sr4CaO5", "space_group": "I4/m", "property": "lattice thermal conductivity", "of": {"temperature_K": 600}, "method": {"name": "the phonons' Boltzmann equation with three-phonon, four-phonon and isotope scattering, and wave-like tunnelling between branches, on forces from r²SCAN", "program": "The DFT code, phono3py 4.13 and FourPhonon 1.3, with our own scripts for the force constants", "known_error": "In our tests near 300 K, some in PBEsol, crystals that were too anharmonic for this method or had imaginary modes came out at 0.3 to 4 times the measured value."}, "notes": ["Sr and Ca are ordered here on sites with like surroundings, over which a real sample may mix them at random. The conductivity is the ordered model's. Scattering by disorder is left out, so the disordered alloy's may be several times lower, above all where it mixes unlike masses.", "An element's sites are numbered in the order in which the structure lists them.", "Wavevectors q are in the reciprocal axes of the conventional cell.", "The remaining notes are on the crystal's structure and ground state.", "The gap in r²SCAN is typically 20 to 30% too narrow, by our tests."], "caution": "Some of these results are doubtful; see the notes after them.", "structure": {"cell": {"a": 8.044, "c": 5.101}, "sites": [["Sr", "8h", 0.2021, 0.3995, 0], ["Ca", "2a", 0, 0, 0], ["O", "2b", 0, 0, 0.5], ["O", "8h", 0.0952, 0.7102, 0]], "relaxed_in": "r²SCAN", "starting_structure": "a calculated one from the Alexandria database"}, "values": {"conductivity_W_per_m_K": null}, "ground_state": {"method": "r²SCAN", "program": "dft", "energy_above_hull_meV_per_atom": 20, "magnetic_order": "none"}, "notes_on_the_results": {"notes": ["The conductivity isn't settled, since at 600 K the calculated widths of its phonons are on average 9.5% of their frequencies, and we trust this perturbation theory only up to 8%. Without four-phonon scattering, whose calculated rates are unsure once they are so high, the mean width would be 5.2%. The fitted force constants give no imaginary phonon.", "The solution itself came to 3.07 W/(m K), as a mean over directions. That and the figures below may be far off, and count as no values. In our tests, crystals that were too anharmonic mostly came out at 0.4 to 0.9 times their measured conductivities, but CuI at 4 times. The force constants were fitted to the forces in 128 randomly displaced supercells, with Born charges found by perturbation theory with r²SCAN.", "By direction, the solution came to 3.16 W/(m K) in the plane of a and b, and 2.88 along c.", "The heat capacity is 2.43 MJ/(m³ K). In displacements as large as classical thermal motion's, the cubic forces are 21% of the harmonic ones. The strongest bonds set that figure, which says little of a loosely held atom. Over all the modes, most of which carry little heat, the phonons' widths are on average 9.5% of their frequencies, and would be 5.2% without four-phonon scattering. Four-phonon collisions make 15% of the scattering of those that carry the heat.", "Half of the heat is carried by phonons below 49 cm⁻¹, and nine tenths below 129, in a spectrum that reaches 492. Half is carried by free paths of over 33 nm, in modes that hold 0.31% of the heat capacity. Half is carried by phonons that are faster than 3.4 km/s, and half by those that live longer than 9.6 ps. These medians follow whichever modes still carry the heat, so more scattering can raise them.", "By frequency, in steps of 25 cm⁻¹ from zero, the shares of the heat are 15, 35, 20, 14, 5, 2, 2, 1, 0 and 1%, with 5% above 250. By branch, counted from the lowest at each wavevector, the first 6 carry 49, 23, 16, 1, 1 and 1%, and the other 24 together 10%.", "These are the 8 modes with the largest shares of the heat on this mesh of 882 wavevectors, each with its number of equivalent wavevectors, its frequency, speed and lifetime, and their joint share: branch 1 at q = (1/7, 0, 0), ×4, 21 cm⁻¹, 3.5 km/s, 160 ps, 13.5%; branch 1 at q = (1/7, 1/7, 0), ×4, 29 cm⁻¹, 3.4 km/s, 90 ps, 6.7%; branch 1 at q = (1/7, 0, 1/9), ×8, 33 cm⁻¹, 3.4 km/s, 27 ps, 4.5%; branch 1 at q = (0, 0, 1/9), ×2, 25 cm⁻¹, 3.4 km/s, 63 ps, 4.2%; branch 2 at q = (0, 0, 1/9), ×2, 25 cm⁻¹, 3.4 km/s, 63 ps, 4.2%; branch 3 at q = (1/7, 0, 1/9), ×8, 56 cm⁻¹, 5.8 km/s, 5.8 ps, 2.8%; branch 3 at q = (1/7, 0, 0), ×4, 37 cm⁻¹, 6.1 km/s, 9.7 ps, 2.6%; branch 3 at q = (1/7, 1/7, 1/9), ×8, 66 cm⁻¹, 5.8 km/s, 5.9 ps, 2.4%. The modes nearest Γ also stand for the longer waves that the mesh misses, so their shares, and those of the lowest frequencies, depend on the mesh.", "It would be 23% higher without four-phonon scattering, the same with one isotope of each element, and 2% higher by relaxation times. Tunnelling between modes gives 15% of it, or 0.46 W/(m K), which is left out of the shares of the heat above. Our own correction for the longest sound waves, which phono3py's mesh samples poorly, gives 15% of the conductivity. In grains of 100 nm, whose walls scatter every phonon, it is 2.06 W/(m K), or 67% as much. Of the heat in those grains, tunnelling aside, half is carried below 70 cm⁻¹ and nine tenths below 191, and the lowest three branches carry 80%. With the bulk crystal's tunnelling, the conductivity within such a grain is 2.03 W/(m K) along a, 2.03 along b and 2.13 along c. Tunnelling isn't calculated again for the mean values without four-phonon scattering, with one isotope of each element and in grains, but is held at 0.46 W/(m K).", "By the fitted force constants, the lowest optical mode at Γ is 130 cm⁻¹, moving the atoms mostly along c, with 51% of its kinetic energy on O (49% on O1) and 49% on Ca; and the lowest mode of the waves that double the cell, at q = (1/2, 1/2, 0), is 85 cm⁻¹, moving the atoms mostly perpendicular to c, with 96% of its kinetic energy on Sr.", "At 600 K its phonons are strongly damped. Heat then also shifts their frequencies, which is left out, and can change the value by a third or more.", "A separate calculation of its harmonic spectrum, by frozen waves, found no imaginary mode at its own wavevectors."]}, "run_times": {"this_property": ["Drawing of randomly displaced supercells: 2 s on 4 vCPUs (Intel Xeon).", "r²SCAN single point, 118 runs: from 7 s (30 atoms, 4 k-points) to 35 s (50 atoms, 6 k-points) on 4 vCPUs (AMD EPYC), summing to 33 min.", "r²SCAN single point, 14 runs (50 atoms): from 9 s (2×2×2 k-mesh) to 17 s (12 k-points) on 16 vCPUs (AMD EPYC), summing to 2.8 min.", "r²SCAN DFPT permittivity and Born charges with their ground state (10 atoms, 48 k-points, further k-points of its own for the field's response): 18 s on 4 vCPUs (AMD EPYC).", "phono3py and FourPhonon, phonon Boltzmann transport with three-phonon scattering and randomly sampled four-phonon processes, after a fit of force constants to given forces (10 atoms, 882 three-phonon q-points): 3.5 min on 16 vCPUs (AMD EPYC).", "Together these used 3.9 vCPU-hours."]}}